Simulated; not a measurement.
{"formula": "Nb6NiRh", "space_group": "Pm-3", "property": "plasma frequency and Fermi velocity", "method": {"name": "r²SCAN", "program": "The DFT code and BoltzTraP2 26.3.1", "known_error": "In our tests on 28 metals, its plasma frequencies missed the measured ones by 13% in the median and were mostly too high, most of all in the magnets Fe and FeSn, at 1.7 and 2.6 times the measured."}, "notes": ["BoltzTraP2 interpolated the bands from 4255 irreducible k-points. The sums over the Fermi surface are at 300 K, without spin–orbit coupling. The plasma frequency is Drude's, unscreened. All electrons are taken to have one mean free path λ, which isn't calculated. Correlations that make electrons heavier are left out."], "structure": {"cell": {"a": 5.11}, "sites": [["Nb", "6f", 0.2493, 0, 0.5], ["Ni", "1a", 0, 0, 0], ["Rh", "1b", 0.5, 0.5, 0.5]], "relaxed_in": "r²SCAN", "starting_structure": "a calculated one, made by putting other elements into a structure from the Materials Project or the Crystallography Open Database and relaxing it with the learned potential PET-OMat"}, "values": {"plasma_frequency_eV": 2.78, "rms_fermi_velocity_1e5_m_per_s": 2.49, "resistivity_times_mean_free_path_1e-16_ohm_m2": 18.5}, "ground_state": {"method": "r²SCAN", "program": "dft", "energy_above_hull_meV_per_atom": 33, "magnetic_order": "none"}, "notes_on_the_results": {"notes": ["On their own k-mesh, these sums have 0.79 states per eV and atom at the Fermi level."]}, "run_times": {"this_property": ["r²SCAN single point with band energies, 2 runs (8 atoms, 432 k-points): 11 s (bands at 45 k-points) and 20 s (bands at 90 k-points) on 4 vCPUs (AMD EPYC).", "r²SCAN single point with band energies, 13 runs (8 atoms, 432 k-points): from 10 s (bands at 238 k-points) to 19 s (bands at 320 k-points) on 16 vCPUs, summing to 3.1 min.", "BoltzTraP2, band interpolation and Boltzmann transport, 5 runs (8 atoms, 9 bands): from 3 s (45 irreducible k-points) to 21 s (1,482 irreducible k-points) on 4 vCPUs, summing to 41 s.", "BoltzTraP2, band interpolation and Boltzmann transport (8 atoms, 9 bands, 4,255 irreducible k-points): 2.4 min on 32 vCPUs (AMD EPYC).", "Together these used 2.2 vCPU-hours."]}}